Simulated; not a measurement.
{"formula": "NaMg2TcN4", "space_group": "Pmn2_1", "property": "Bader charges", "method": {"name": "r²SCAN, with Bader's analysis of the density", "program": "our DFT code", "known_error": "In our tests on over 100 crystals, our DFT code's and VASP's mean charges of an element differed by 0.01 e in the median, and by about 0.3 e at most, in perchlorates, where our DFT code's match a calculation with all the electrons."}, "notes": ["Sites are numbered by element in the order of the structure's list, and are given only where an element's atoms differ by 0.05 e or more.", "A Bader charge is not an oxidation state: in a salt it's usually smaller, and in an alloy it also counts how the atoms share the space.", "Our own script averages the atoms' charges, and gives any maximum of the density on a bond between two like atoms of a non-metal or metalloid to those atoms.", "The remaining notes are on the crystal's structure and ground state.", "The gap in r²SCAN is typically 20 to 30% too narrow, by our tests."], "values": {"mean_charges_e": {"Na": 0.85, "Mg": 1.71, "Tc": 2.05, "N": -1.58}, "charges_of_unlike_sites_e": {"N1": -1.62, "N2": -1.56, "N3": -1.57}, "mean_basin_volumes_Å3": {"Na": 8.5, "Mg": 5.5, "Tc": 11.9, "N": 19.2}}, "structure": {"cell": {"a": 7.127, "b": 5.668, "c": 5.356}, "sites": [["Na", "2a", 0, 0.1695, 0], ["Mg", "4b", 0.2454, 0.3241, 0.4852], ["Tc", "2a", 0, 0.8123, 0.4762], ["N", "2a", 0, 0.1275, 0.5431], ["N", "2a", 0, 0.771, 0.1436], ["N", "4b", 0.2049, 0.6717, 0.6011]], "relaxed_in": "r²SCAN", "starting_structure": "a calculated one from the Alexandria database"}, "ground_state": {"method": "r²SCAN", "program": "our DFT code", "energy_above_hull_meV_per_atom": 0, "magnetic_order": "none"}, "run_times": {"this_property": ["Our DFT code, r²SCAN single point with Bader charges (16 atoms, 200 k-points): 57 s on 4 vCPUs (Intel Xeon)."]}}